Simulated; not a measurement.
{"formula": "Tl3LaPr2Te6", "space_group": "C2/m", "property": "refractive index and optical absorption", "method": {"name": "r²SCAN+rVV10 by independent particles, moved to HSE06's gap, without excitons, local fields, phonons or spin–orbit coupling", "program": "our DFT code", "known_error": "We have no test with 4f electrons held in the core, and in our tests on 54 other crystals with direct gaps over 1.2 eV, it missed the refractive index measured below the gap by 3% on average."}, "notes": ["The onsets share the error of HSE06's gap. In our tests on six semiconductors with 4f electrons in the core, HSE06's gap was narrower than the measured one, mostly an edge of absorption, by 0.35 eV on average and by up to 0.6.", "Coordinates of k are in the reciprocal axes of the conventional cell.", "The remaining notes are on the crystal's structure and ground state.", "Pr is calculated as trivalent, with its 4f electrons held in the core, so their moment and levels are left out. Its PAW file is pslibrary's, regenerated with an added f projector that was set by agreement with VASP.", "Without spin–orbit coupling, a narrow gap in r²SCAN+rVV10 of a compound of Sb, Te, Hg or Tl can be too wide as well as too narrow.", "The ground state's values with spin–orbit coupling are our DFT code's without it, plus the changes that VASP finds in r²SCAN, since our DFT code can't add it with our PAW files that hold 4f electrons in the core."], "caution": "Some of these results are doubtful; see the notes after them.", "values": {"refractive_index_at_long_wavelengths": 2.95, "electronic_permittivity": 8.68, "refractive_index_at_589_nm": 3.43, "refractive_index_at_589_nm_by_polarisation": {"perpendicular to the ab plane": 3.42, "along a": 3.43, "along b": 3.43}, "birefringence_at_long_wavelengths": 0.004, "birefringence_at_589_nm": 0.012, "abbe_number": null, "onset_of_direct_absorption_at_1_per_μm_eV": 2.28, "onset_above_band_gap_eV": 1.2, "onset_of_direct_absorption_at_10_per_μm_eV": 2.84, "direct_absorption_at_589_nm_per_μm": 0.023, "efficiency_of_an_ideal_solar_cell_0.5_μm_thick_by_direct_absorption_percent": 6.5}, "structure": {"cell": {"a": 7.94, "b": 13.754, "c": 8.484, "beta": 108.17}, "sites": [["Tl", "2a", 0, 0, 0], ["Tl", "4g", 0, 0.3337, 0], ["La", "2d", 0, 0.5, 0.5], ["Pr", "4h", 0, 0.1667, 0.5], ["Te", "4i", 0.2394, 0, 0.725], ["Te", "8j", 0.243, 0.3322, 0.7256]], "relaxed_in": "r²SCAN+rVV10", "starting_structure": "a calculated one from the Alexandria database"}, "ground_state": {"method": "r²SCAN+rVV10", "program": "our DFT code", "energy_above_hull_meV_per_atom": 0, "magnetic_order_without_4f_moments": "none"}, "notes_on_the_results": {"notes": ["Every transition is moved up by 0.34 eV, which makes the least direct gap 1.93 eV, as in HSE06. The band gap in HSE06 is 1.08 eV, and without phonons nothing is absorbed between the two.", "The transition across r²SCAN+rVV10's least direct gap, at the zone-boundary point k = (0, 0, 0.5), is forbidden or nearly so: its Kane energy 2|p|²/m is under 0.01 eV. The first transition at that point whose mean Kane energy is 1 eV or more lies 1.03 eV higher.", "Direct absorption that is under 1 per μm, but can still matter in a thick piece, begins at the least direct gap of 1.93 eV.", "The polarisations' onsets lie close together: their spread, from where one reaches 1 per μm to where all do, is 0.06 eV.", "Up to 9 eV, the mean ε₂, smoothed by 0.1 eV, has peaks of 13 at 3.1 eV and 19 at 4.5 eV.", "Light of 589 nm lies above the direct gap, so the index there is the real part of a complex one, which we haven't tested and which can change fast with the wavelength. The mean index rises by 0.5264 from 656 to 486 nm, for an Abbe number of 4.6, which doesn't count, since the crystal absorbs at or near those wavelengths.", "Sunlight (AM1.5G) offers 44.5 mA/cm² above the band gap of 1.08 eV, of which a film 500 nm thick on a mirror, with no reflection at its front, absorbs 9.4 by direct transitions. With only the radiative loss of a perfect absorber with that gap, a film's efficiency would be 6.5%. With so indirect a gap a real film also absorbs with a phonon's help, as silicon does, and could be far more efficient.", "If p, d or f levels of Tl and Te form a band edge, spin–orbit coupling mixes them, which can brighten a weak or forbidden transition, though not one that parity forbids. The 4f electrons of Pr are held in the core, so every transition from or to them is missing, and the real crystal can absorb light below these onsets. r²SCAN+rVV10 misplaces the f levels of La, so the transitions from or to them are unreliable.", "Spin–orbit coupling, which is left out, narrows the least direct gap by an estimated 0.15 eV, and may move the onsets by as much."]}, "run_times": {"this_property": ["Our DFT code, HSE06 single point with band energies (12 atoms, 36 k-points, bands at 5 k-points): 3.8 min on 32 vCPUs (Intel Xeon).", "Our DFT code, r²SCAN+rVV10 single point with independent-particle optics (12 atoms, 100 k-points, 181 bands, k·p interpolation between the k-points): 75 s on 16 vCPUs (Intel Xeon).", "Our DFT code, r²SCAN+rVV10 single point with independent-particle optics (12 atoms, 100 k-points, 1 k-point for the optics, 48 empty bands): 35 s on 16 vCPUs (Intel Xeon).", "Together these used 2.5 vCPU-hours."]}}